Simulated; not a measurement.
{"formula": "CuAsS", "space_group": "Pnma", "property": "dilute substitutional solute", "of": {"solute": "Se"}, "method": {"name": "r²SCAN supercell, relaxed in a fixed cell and corrected for its strain", "program": "dft", "known_error": "In pure non-magnetic metals, plain r²SCAN missed 22 measured heats of solution by 0.13 eV on average and up to 0.5, 32 changes of volume by 0.6 Å³ and up to 3.8, with transition metals' the worst, and 18 bindings with a vacancy by 0.07 eV and up to 0.2, and all three heats at saturation were 0.3 to 0.7 eV too high; no compound was checked."}, "notes": ["One atom of Se took the place of one of S or As or Cu in a supercell of 48 atoms that repeats every 9.3 Å, and the atoms were relaxed in the fixed cell. Each of three unlike sites was calculated.", "The remaining notes are on the crystal's structure and ground state.", "r²SCAN puts Cu's and Ag's filled d levels too high, so such a compound's gap is typically 0.6 to 1.1 eV too narrow, and can close."], "caution": "Some of these results are doubtful; see the notes after them.", "values": {"replaces": "S", "heat_of_solution_from_its_element_eV": -0.47, "chemical_potential_of_the_replaced_atom_for_that_heat_from_its_element_eV": -0.7, "heat_of_solution_at_saturation_eV": 0.03, "change_of_volume_Å3_per_solute_atom": 5.9}, "structure": {"cell": {"a": 11.34, "b": 3.77, "c": 5.41}, "sites": [["Cu", "4c", 0.1741, 0.25, 0.0672], ["As", "4c", 0.0134, 0.25, 0.3487], ["S", "4c", 0.3318, 0.25, 0.3273]], "relaxed_in": "r²SCAN", "starting_structure": "a measured one from the Crystallography Open Database"}, "ground_state": {"method": "r²SCAN", "program": "dft", "energy_above_hull_meV_per_atom": 0, "magnetic_order": "none"}, "notes_on_the_results": {"notes": ["Its heat of solution on S is −0.47 eV, counted from trigonal Se (space group P3_121), so dissolving it gives off heat. That is for the growth of the host that favours the solute most, with a chemical potential, counted from the element at 0 K, of −0.70 eV for S, in equilibrium with elemental Cu and solid CuAs₁₀ (structure by analogy). The heat would be 0.89 eV on As and 2.02 eV on Cu, in the growth that favours each. So those differences needn't be site preferences. The Se prefers the site of S to that of As by 1.41 eV where the host is grown poorest in S, the site of S to that of As by 1.31 eV where it is poorest in As, and the site of S to that of As by 1.27 eV where it is poorest in Cu. At saturation the heat on S is 0.03 eV, with chemical potentials, counted from the elements at 0 K, of −0.50 eV for Se and −0.70 eV for S, in equilibrium with solid CuAsSe from the Materials Project. The higher the heat at saturation, the less dissolves.", "With the Se on S, relaxing moves the nearest atoms: 1 As by 0.08 Å outwards; 3 Cu by 0.13 Å outwards on average. The Se ends 0.05 Å off the site, and as nearest neighbours has 3 Cu at 2.40 Å and 1 As at 2.39 Å. By the cell's stress and the host's bulk modulus, each atom of Se would swell the crystal by 5.9 Å³, or 31% of a mean atom's volume. This state has no moments, and no run started with one on the solute.", "On As the Se would change the volume by +5.0 Å³, and has 1 Cu at 2.44 Å, 2 As at 2.45 Å and 1 S at 3.23 Å. On Cu it would change the volume by +13.5 Å³, ends 1.22 Å off the site, and has 2 S at 2.43 Å and 1 As at 2.89 Å.", "No site between the atoms was calculated. Each cell was relaxed again after the Se had been pushed 0.3 Å off its place, so that no symmetry could hold it. That lowered the cell's energy by 0.25 eV for the lone Se on As, and the results above are for that form. A lower form may still have been missed. Zero-point motion and the entropy of vibrations are left out.", "Only the neutral solute was calculated. The host's bands only touch or overlap slightly, so the real crystal may have a gap, and a charged solute may then cost less."]}, "run_times": {"this_property": ["Choice of a supercell: 2 s on 16 vCPUs (Intel Xeon).", "r²SCAN single point (12 atoms, 720 k-points): 18 s on 16 vCPUs (AMD EPYC).", "r²SCAN single point, 10 runs: from 13 s (12 atoms, 720 k-points) to 4.3 min (48 atoms, 180 k-points) on 16 vCPUs (AMD EPYC), summing to 16 min.", "r²SCAN relaxation in a fixed cell, 10 runs (48 atoms, 16 k-points): from 29 s (4 steps) to 1.9 min (13 steps) on 16 vCPUs (AMD EPYC), summing to 8.7 min.", "Together these used 6.6 vCPU-hours.", "Its runs, timed or not, include those on the perfect crystal, but not any shared ones behind its elements' energies and its competing phases."]}}